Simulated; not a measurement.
{"formula": "AgCuHgSiS4", "space_group": "I-4", "property": "point defect", "of": {"defect": "P on Si's site"}, "method": {"name": "HSE06 supercell at one k-point, with the atoms held where r²SCAN left them after a search in PBEsol, and corrected for its size", "program": "VASP 6.6.1, with our DFT code for the band gap and the permittivities, and pydefect 0.10.1 for the correction", "known_error": "Twenty donors' levels were 0.13 eV from measured ones on average, but the eight deeper than 0.1 eV were 0.3 off and the worst 1.2."}, "notes": ["Charges from +1 to −1 were calculated, in a supercell of 48 atoms whose images lie 10.3 Å apart. There, at one mean-value k-point, away from Γ, VASP relaxed twelve defect structures with PBEsol, and then, with r²SCAN, the best at each charge that the defect held. A relaxation stops, often at its first step in the second functional, once it is predicted to gain under 4 meV more in the first or 8 meV in the second, and that gain is counted. One that runs out of steps may have up to 50 meV left. The size correction (after Kumagai and Oba) uses a static permittivity of 10.4 to 15.5 by axis.", "Only the nearest neighbours are listed, so longer bonds may be left out.", "A shallow level's depth isn't the hybrid's own, since the model takes its mass and permittivity from the study in r²SCAN.", "The remaining notes are on the crystal's structure and ground state.", "r²SCAN puts Cu's and Ag's filled d levels too high, so such a compound's gap is typically 0.6 to 1.1 eV too narrow, and can close."], "caution": "Some of these results are doubtful; see the notes after them.", "structure": {"cell": {"a": 5.574, "c": 10.657}, "sites": [["Ag", "2a", 0, 0, 0], ["Cu", "2b", 0, 0, 0.5], ["Hg", "2c", 0, 0.5, 0.25], ["Si", "2d", 0, 0.5, 0.75], ["S", "8g", 0.197, 0.2662, 0.6277]], "relaxed_in": "r²SCAN", "starting_structure": "a calculated one from the Open Quantum Materials Database"}, "values": {"host_band_gap_eV": 1.46, "stable_charges": [1, 0], "transition_levels": [{"charges": "+1/0", "above_valence_band_eV": 1.45, "below_conduction_band_eV": 0.01, "kind": "shallow donor"}]}, "ground_state": {"method": "r²SCAN", "program": "our DFT code", "energy_above_hull_meV_per_atom": 7, "magnetic_order": "none"}, "notes_on_the_results": {"notes": ["VASP then ran HSE06 on two of the defect's structures and on the perfect cell, with the atoms held. Those are the states that were stable in r²SCAN or might become so, and the hybrid hasn't tested any other charge. The valence-band top is the perfect cell's highest level, moved by r²SCAN's step from its k-point to the true top, and the gap of 1.5 eV is HSE06's by our DFT code. These values leave out spin–orbit coupling, which narrows the ground state's gap by 0.03 eV.", "As the Fermi level rises through the gap, the defect's charge goes from +1 to 0. (+1/0) is shallow: no deeper state of its electron was found, and a hydrogen-like model with a calculated band mass of 0.19 free-electron masses binds it by roughly 0.014 eV. No negative state was found to be stable in the gap.", "Counting from the valence-band top, the study from r²SCAN's energies, in the same gap, has (+1/0) shallow, about 0.014 eV from the conduction-band bottom by a hydrogen-like model.", "At a charge of +1, it has 4 S at 2.09 Å, where Si had 4 S at 2.15 Å.", "In HSE06 some of the charge is in a band at a charge of 0, so that state is left out.", "At a charge of −1 the extra electrons spread widely from each of the search's usual starting structures that settled in PBEsol, whose conduction band lies too low. So four distorted starting structures were relaxed again at a k-point where that band lies 0.53 eV higher. The lowest structure that kept those electrons localised wasn't the best at that charge back at the usual k-point. A DX centre isn't ruled out.", "These further numbers aren't settled. A state at a charge of 0 isn't counted, since some of the charge is in a band. If it is counted, then by HSE06's own states, at +1 and 0, (+1/0) lies 0.19 eV inside the conduction band. The energy of so spread an electron depends on the cell. At its one k-point, the perfect crystal's lowest empty level lies 0.57 eV above the conduction-band bottom, and the electron gains up to 0.13 eV by exchange with itself."]}, "run_times": {"this_property": ["Our DFT code, r²SCAN single point (8 atoms, 4×4×4 k-mesh): 6 s on 4 vCPUs (AMD EPYC).", "Our DFT code, HSE06 single point with band energies (8 atoms, 5×5×5 k-mesh, bands at 2 k-points): 60 s on 16 vCPUs (AMD EPYC).", "Our DFT code, r²SCAN single point with band energies (8 atoms, 128 k-points, bands at 4 k-points): 11 s on 4 vCPUs (AMD EPYC).", "Our DFT code, r²SCAN DFPT Γ-point phonons, permittivity and Born charges with their ground state (8 atoms, 245 k-points, 980-point k-mesh for the density and further k-points of its own for the field's response): 62 s on 16 vCPUs (AMD EPYC).", "pydefect, finite-size charge corrections, 13 runs: 2 to 4 s each on 4 vCPUs, summing to 30 s.", "Its runs, timed or not, include those on the perfect crystal, and the semilocal search for the defect's structures."]}}